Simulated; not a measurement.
{"formula": "MnPS3", "space_group": "R-3", "property": "orbital make-up of the electronic states", "method": {"name": "r²SCAN+rVV10, with Löwdin's projections of the states", "program": "our DFT code", "known_error": "In our tests on 61 crystals, our DFT code and VASP agreed within 0.05 eV on a centre and 1 point on a share nine times in ten, but another choice of orbitals often changes a share by 10 to 60% of itself, and typically moves a centre by 0.1 eV, or by 0.3 for an early metal's d and 0.7 for a metal's p."}, "notes": ["Our DFT code projects the states on free atoms' orbitals, made orthogonal by Löwdin's method, and our own script averages over energy, so counts and shares are approximate.", "A shell's centre is the mean energy of the middle 80% of its filled states, over all its element's atoms, and its marks are the means around their 10% and 90% points. Its count includes its share of the bonds, so a formally empty shell has one too.", "Energies are from the valence-band top, and states are counted down to −12 eV, or −17 for P 3p and S 3p. A shell may have gaps between its marks, so its centre is a mean and needn't be a level. Weight in a distant band can pull a mark far out, and the centre too.", "The shares of the highest filled and the lowest empty state are means over any states that are degenerate with them. Those within 0.3 eV can differ, since a flatter band nearby can outweigh that state.", "The rest of the states lies in shells that aren't named, such as most elements' outer s, or in no orbital, as between the atoms. Most metals' empty p shells aren't projected on, so their neighbours' counts and shares take in part of that weight.", "The remaining notes are on the crystal's structure and ground state.", "Without a U, the gap in r²SCAN+rVV10 of a compound with moments on an open d shell can be several times too narrow.", "r²SCAN+rVV10 can choose the wrong magnetic order, or give one to a crystal that really has none."], "values": {"filled_shells": {"Mn 3d": {"electrons_per_atom": 5.3, "centre_eV": -2.6, "lower_mark_eV": -3.9, "upper_mark_eV": -0.6}, "P 3p": {"electrons_per_atom": 2.9, "centre_eV": null, "lower_mark_eV": null, "upper_mark_eV": -2.8}, "S 3p": {"electrons_per_atom": 4.6, "centre_eV": -3.08, "lower_mark_eV": -6.4, "upper_mark_eV": -0.8}}, "shares_within_0.3_eV_of_the_valence_band_top_percent": {"S 3p": 61, "Mn 3d": 32, "P 3p": 2, "the rest": 4}, "shares_within_0.3_eV_of_the_conduction_band_bottom_percent": {"Mn 3d": 54, "S 3p": 16, "P 3p": 11, "the rest": 19}, "shares_of_the_highest_filled_state_percent": {"S 3p": 65, "Mn 3d": 29, "P 3p": 1, "the rest": 5}, "shares_of_the_lowest_empty_state_percent": {"Mn 3d": 49, "S 3p": 17, "P 3p": 13, "the rest": 21}}, "structure": {"cell": {"a": 6.033, "c": 19.335}, "sites": [["Mn", "6c", 0, 0, 0.1671], ["P", "6c", 0, 0, 0.4431], ["S", "18f", 0.0014, 0.3263, 0.5835]], "relaxed_in": "r²SCAN+rVV10", "starting_structure": "a calculated one from the Alexandria database"}, "ground_state": {"method": "r²SCAN+rVV10", "program": "our DFT code", "energy_above_hull_meV_per_atom": 0, "magnetic_order": "antiferromagnetic"}, "notes_on_the_results": {"notes": ["Part of P 3p lies far down, among the s bands, which pull its lower mark down to −13.6 eV, and can pull its centre too, which comes out at −7.68 eV, so neither is given as a value."]}, "run_times": {"this_property": ["Our DFT code, r²SCAN+rVV10 single point with density of states (10 atoms, 5×5×5 k-mesh, 11×11×11 k-mesh for the density of states, spin-polarised): 52 s on 16 vCPUs (AMD EPYC)."]}}